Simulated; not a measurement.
{"formula": "VOF3", "space_group": "Cm", "property": "electric field gradients and quadrupole couplings", "method": {"name": "r²SCAN+rVV10", "program": "dft", "known_error": "In our tests on 74 crystals, 83 quadrupole couplings of various elements lay typically 10% from the measured ones, and within 25% four times in five, though small ones can be far off."}, "notes": ["The gradients are for atoms at rest. Vzz is the tensor's principal value of largest size. A coupling is the size of eQVzz/h, for the isotope's tabulated quadrupole moment Q (Stone, IAEA, INDC(NDS)-0833, 2021). A site's number counts its element's sites in the structure's order.", "The remaining notes are on the crystal's structure and ground state.", "In our tests on thirteen oxides of pentavalent V, the gap in r²SCAN was from 13% narrower than the measured one to 30% wider, and more often wider."], "caution": "Some of these results are doubtful; see the notes after them.", "structure": {"cell": {"a": 12.159, "b": 7.832, "c": 5.564, "beta": 114.31}, "sites": [["V", "2a", 0, 0, 0], ["V", "2a", 0.2467, 0, 0.6805], ["V", "2a", 0.4959, 0, 0.4853], ["V", "2a", 0.7463, 0, 0.2443], ["O", "2a", 0.0975, 0, 0.2986], ["O", "2a", 0.3477, 0, 0.5644], ["O", "2a", 0.5906, 0, 0.7789], ["O", "2a", 0.8361, 0, 0.5422], ["F", "2a", 0.0897, 0, 0.8193], ["F", "2a", 0.3338, 0, 0.0194], ["F", "2a", 0.5935, 0, 0.3017], ["F", "2a", 0.8498, 0, 0.0795], ["F", "4b", 0.2032, 0.2123, 0.6583], ["F", "4b", 0.209, 0.2862, 0.1666], ["F", "4b", 0.457, 0.2881, 0.9285], ["F", "4b", 0.4576, 0.2132, 0.4072]], "relaxed_in": "r²SCAN+rVV10", "starting_structure": "a calculated one from the Materials Project"}, "values": {"sites": {"V1": {"Vzz_1e21_V_per_m2": 7.67, "asymmetry": 0.99, "isotope": "51V", "quadrupole_coupling_size_MHz": 9.65, "highest_NQR_line_MHz": 1.85}, "V2": {"Vzz_1e21_V_per_m2": -7.86, "asymmetry": 0.78, "Vzz_axis": "along b", "isotope": "51V", "quadrupole_coupling_size_MHz": 9.89, "highest_NQR_line_MHz": 1.98}, "V3": {"Vzz_1e21_V_per_m2": 8.77, "asymmetry": 0.84, "Vzz_axis": "at 88° to its shortest bond (to O)", "isotope": "51V", "quadrupole_coupling_size_MHz": 11.0, "highest_NQR_line_MHz": 2.18}, "V4": {"Vzz_1e21_V_per_m2": 9.53, "asymmetry": 0.69, "Vzz_axis": "at 87° to its shortest bond (to O)", "isotope": "51V", "quadrupole_coupling_size_MHz": 12.0, "highest_NQR_line_MHz": 2.44}, "O1": {"Vzz_1e21_V_per_m2": -3.93, "asymmetry": 0.25, "isotope": "17O", "quadrupole_coupling_size_MHz": 2.43, "highest_NQR_line_MHz": 0.72}, "O2": {"Vzz_1e21_V_per_m2": -3.9, "asymmetry": 0.52, "isotope": "17O", "quadrupole_coupling_size_MHz": 2.42, "highest_NQR_line_MHz": 0.692}, "O3": {"Vzz_1e21_V_per_m2": 3.98, "asymmetry": 0.85, "isotope": "17O", "quadrupole_coupling_size_MHz": 2.46, "highest_NQR_line_MHz": 0.668}, "O4": {"Vzz_1e21_V_per_m2": 3.5, "asymmetry": 0.88, "isotope": "17O", "quadrupole_coupling_size_MHz": 2.17, "highest_NQR_line_MHz": 0.585}, "F1": {"Vzz_1e21_V_per_m2": 11.0, "asymmetry": 0.01}, "F2": {"Vzz_1e21_V_per_m2": 10.0, "asymmetry": 0.07}, "F3": {"Vzz_1e21_V_per_m2": 13.6, "asymmetry": 0.13}, "F4": {"Vzz_1e21_V_per_m2": 13.8, "asymmetry": 0.12}, "F5": {"Vzz_1e21_V_per_m2": 8.74, "asymmetry": 0.43}, "F6": {"Vzz_1e21_V_per_m2": 7.78, "asymmetry": 0.79}, "F7": {"Vzz_1e21_V_per_m2": 8.55, "asymmetry": 0.48}, "F8": {"Vzz_1e21_V_per_m2": 7.72, "asymmetry": 0.78}}}, "ground_state": {"method": "r²SCAN+rVV10", "program": "dft", "energy_above_hull_meV_per_atom": 17, "magnetic_order": "none"}, "notes_on_the_results": {"notes": ["By Löwdin's projections, V2's d orbitals hold 3.05 electrons, and dxy + dx²−y² − (dxz + dyz)/2 − dz² is +0.05, with z along the axis of Vzz; V3's d orbitals hold 3.08 electrons, and dxy + dx²−y² − (dxz + dyz)/2 − dz² is +0.27, with z along the axis of Vzz; V4's d orbitals hold 3.07 electrons, and dxy + dx²−y² − (dxz + dyz)/2 − dz² is +0.30, with z along the axis of Vzz. These counts move charge from anions to cations, so they compare only between sites with like neighbours, and to about 0.03 electron. A positive imbalance makes Vzz more positive, but uneven p orbitals, which aren't counted, often outweigh it.", "Where the asymmetry is near 1, Vzz's sign and axis say little.", "The remaining notes are on the crystal's structure and ground state.", "The crystal's relaxation began in space group P1 with 20 atoms in the primitive cell, and ended within 0.03 Å of the higher symmetry of space group Cm.", "The crystal lies 17 meV per atom above another structure of this formula, one from our own calculations in space group P2_1/c."]}, "run_times": {"this_property": ["r²SCAN+rVV10 single point with electric field gradients (20 atoms, 175 k-points): 33 s on 16 vCPUs (AMD EPYC).", "r²SCAN+rVV10 single point (20 atoms, 175 k-points): 36 s on 16 vCPUs (AMD EPYC).", "Together these used 18 vCPU-minutes."]}}